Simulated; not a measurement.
{"formula": "Ba2TiPoO6", "space_group": "Fm-3m", "property": "effective masses", "method": {"name": "r²SCAN without spin–orbit coupling or phonons, as the bare bands' conductivity masses, averaged over each edge's carriers at 300 K", "program": "The DFT code and BoltzTraP2 26.3.1", "known_error": "Without spin–orbit coupling, masses in compounds of Tl, Pb, Bi, Po or At can be far off, and in our tests on two lead chalcogenides were about four times the measured ones or more."}, "notes": ["The distance to the next band is the least at one k-point, among the states within 0.1 eV of the edge.", "Spin–orbit coupling on its heavy atoms can change the masses markedly.", "The remaining notes are on the crystal's structure and ground state.", "Nearly all the compounds of Po from which the hull is built are copies of like elements' compounds, so a missing competing phase is likelier than usual.", "Without spin–orbit coupling, the gap in r²SCAN of a compound of Pb, Bi or Po can be far wider than the real one, as it is in PbTe and Bi₂Te₃.", "With spin–orbit coupling a gap in r²SCAN is usually too narrow, so it needn't be nearer the real one than the gap without."], "values": {"electron_mass_mₑ": 2.1, "electron_density_of_states_mass_mₑ": 4.4, "effective_density_of_conduction_states_at_300_K_per_cm3": 2.3e+20, "conduction_bottom_at": "L", "distance_to_the_next_conduction_band_eV": 0.1, "hole_mass_mₑ": 0.43, "hole_density_of_states_mass_mₑ": 1.1, "effective_density_of_valence_states_at_300_K_per_cm3": 2.8e+19, "valence_top_at": "L", "distance_to_the_next_valence_band_eV": 1.42}, "structure": {"cell": {"a": 8.392}, "sites": [["Ba", "8c", 0.25, 0.25, 0.25], ["Ti", "4a", 0, 0, 0], ["Po", "4b", 0.5, 0.5, 0.5], ["O", "24e", 0.2352, 0, 0]], "relaxed_in": "r²SCAN", "starting_structure": "a guess, made by putting other elements into another crystal's structure, with its cell estimated from like compounds, by learned potentials and a fit to DFT's volumes"}, "ground_state": {"method": "r²SCAN", "program": "dft", "energy_above_hull_meV_per_atom": 18, "magnetic_order": "none"}, "run_times": {"this_property": ["r²SCAN single point with band energies, 4 runs (10 atoms, 4×4×4 k-mesh): from 4 s (bands at 20 k-points) to 11 s (bands at 155 k-points) on 4 vCPUs (AMD EPYC), summing to 27 s.", "r²SCAN single point with band energies, 2 runs (10 atoms, 4×4×4 k-mesh, bands at 320 k-points): 12 to 14 s each on 16 vCPUs (Intel Xeon).", "BoltzTraP2, band interpolation and Boltzmann transport (10 atoms, 4 bands, 294 irreducible k-points): 11 s on 4 vCPUs (AMD EPYC).", "Together these used 9.5 vCPU-minutes."]}}